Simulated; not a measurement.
{"formula": "CuInCrS4", "space_group": "Imma", "property": "band gap", "method": {"name": "HSE06, without phonons or spin–orbit coupling", "program": "dft", "known_error": "In our tests HSE06 and r²SCAN disagreed on which magnets are half-metals, as on Co₂MnSi and Co₂FeSi, and we have no test of one spin's gap against measurement."}, "notes": ["HSE06 exaggerates a metal's splitting of the spins, and can make a half-metal of one that really has no such gap, or no moments.", "The calculation keeps the crystal's symmetry, so it could miss a gap that needs orbitals or charges to order, or atoms to pair.", "The remaining notes are on the crystal's structure and ground state.", "Without a U, r²SCAN can turn an insulating sulfide or selenide with moments into a metal, as r²SCAN did GaV₄S₈ in our tests, though most such metals had no gap in HSE06 either.", "r²SCAN can give a metal moments that are too large, or that the real one lacks, and can choose the wrong order."], "values": {"band_gap_eV": 0.0, "gap_of_one_spin_eV": 2.44}, "structure": {"cell": {"a": 7.102, "b": 7.281, "c": 10.278}, "sites": [["Cu", "4e", 0, 0.25, 0.6267], ["In", "4a", 0, 0, 0], ["Cr", "4c", 0.25, 0.25, 0.25], ["S", "8h", 0, 0.0207, 0.2524], ["S", "8i", 0.2444, 0.25, 0.484]], "relaxed_in": "r²SCAN", "starting_structure": "a calculated one from the Alexandria database"}, "ground_state": {"method": "r²SCAN", "program": "dft", "energy_above_hull_meV_per_atom": 69, "band_gap_eV": 0.0, "magnetic_order": "ferrimagnetic"}, "notes_on_the_results": {"notes": ["It is a half-metal in HSE06: the minority spin has a gap of 2.44 eV, with the Fermi level about 0.2 eV above the gap's lower edge.", "In r²SCAN it isn't a half-metal."]}, "run_times": {"this_property": ["HSE06 single point with band energies (14 atoms, 4×4×4 k-mesh, bands at 7 k-points, spin-polarised): 1.8 min on 16 vCPUs (AMD EPYC).", "HSE06 single point with band energies (14 atoms, 4×4×4 k-mesh, bands at 7 k-points, spin-polarised): 51 s on 32 vCPUs (AMD EPYC).", "PBEsol+U single point, 6 runs (14 atoms, 2×2×2 k-mesh, spin-polarised): 8 to 12 s each on 4 vCPUs, summing to 58 s.", "PBEsol+U search for the lowest filling of the orbitals (14 atoms, 2×2×2 k-mesh, spin-polarised, light settings): 11 s on 4 vCPUs (Intel Xeon).", "Together these used 60 vCPU-minutes."]}}